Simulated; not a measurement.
{"formula": "HgCd3Te4", "space_group": "I-42m", "property": "surface energy and band edges", "of": {"face": "(1 0 2)", "termination": "HgCd3Te4, with HgCd3Te4 at 2.30 Å beneath it as cut"}, "method": {"name": "r²SCAN+rVV10 on a slab, with HSE06 for the band edges that are marked so", "program": "dft", "known_error": "In our tests on ten faces, ionisation energies were on average 0.4 eV off in HSE06 and 0.8 in r²SCAN, and up to 1.1 and 1.7 too low (MgO), and seven faces' affinities 0.3 and 0.4 eV off on average, and up to 0.9 and 1.2; the surface energy is untested."}, "notes": ["The cut breaks 5.0 Cd–Te (2.82 Å) and 1.7 Hg–Te (2.83 Å) bonds per nm², for the two new faces together.", "The slab is bare and stoichiometric. A learned potential (PET-OMat) chose its cut and starting positions, from which r²SCAN+rVV10 relaxed it, with its middle held. A reconstruction may have been missed.", "The remaining notes are on the crystal's structure and ground state.", "Without spin–orbit coupling, a narrow gap in r²SCAN+rVV10 of a compound of Sb, Te, Hg or Tl can be too wide as well as too narrow.", "With spin–orbit coupling a gap in r²SCAN+rVV10 is usually too narrow, so it needn't be nearer the real one than the gap without."], "values": {"surface_energy_J_per_m2": 0.34, "ionisation_energy_eV": 5.39, "electron_affinity_eV": 4.65, "ionisation_energy_hse06_eV": 5.61, "electron_affinity_hse06_eV": 4.46, "gap_at_face_eV": 0.74, "tensile_surface_stress_averaged_over_directions_N_per_m": 0.3, "outer_atoms_move_out_from_slab_middle_A": {"Te": 0.24, "Cd": -0.61, "Hg": -0.61}}, "structure": {"cell": {"a": 6.518, "c": 13.042}, "sites": [["Hg", "2a", 0, 0, 0], ["Cd", "2b", 0, 0, 0.5], ["Cd", "4d", 0, 0.5, 0.25], ["Te", "8i", 0.2494, 0.2494, 0.3747]], "relaxed_in": "r²SCAN+rVV10", "starting_structure": "a calculated one from the Alexandria database", "slab": {"atoms": 64, "thickness_A": 18.4, "surface_cell": {"a": 6.52, "b": 18.44, "gamma": 90.0}}}, "ground_state": {"method": "r²SCAN+rVV10", "program": "dft", "energy_above_hull_meV_per_atom": 3, "magnetic_order": "none"}, "notes_on_the_results": {"notes": ["The values leave out spin–orbit coupling, which takes the crystal's gap from 0.74 to 0.49 eV, and can move both band edges."]}, "run_times": {"this_property": ["The learned potential PET-OMat, first guess at the structure, which DFT may not use (8 atoms): 9 s on 4 vCPUs (AMD EPYC).", "The learned potential PET-OMat, screening and relaxations of candidate slabs, 3 runs (at most 128 atoms): from 23 s (1 face) to 4.7 min (13 faces) on 16 vCPUs, summing to 5.5 min.", "r²SCAN+rVV10 single point, 6 runs (cell with vacuum): from 24 s (24 atoms, 9 k-points) to 2.2 min (64 atoms, 10 k-points) on 16 vCPUs, summing to 5.8 min.", "r²SCAN+rVV10 single point, 6 runs: from 20 s (8 atoms, 150 k-points) to 70 s (24 atoms, 16 k-points, cell with vacuum) on 4 vCPUs, summing to 3.3 min.", "r²SCAN+rVV10 single point (40 atoms, 10 k-points, cell with vacuum): 4 s on one H100 GPU.", "r²SCAN+rVV10 relaxation in a fixed cell, 6 runs (cell with vacuum): from 23 s (24 atoms, 9 k-points, 4 steps) to 3.2 min (64 atoms, 8 k-points, 5 steps) on 16 vCPUs, summing to 7.0 min.", "r²SCAN+rVV10 single point with band energies, 3 runs (cell with vacuum): from 37 s (24 atoms, 25 k-points, bands at 16 k-points) to 4.0 min (64 atoms, 10 k-points, bands at 10 k-points) on 16 vCPUs (AMD EPYC), summing to 6.3 min.", "r²SCAN+rVV10 single point with band energies (8 atoms, 75 k-points, bands at 1 k-point): 12 s on 4 vCPUs (Intel Xeon 6975P-C).", "HSE06 single point (8 atoms, 75 k-points): 23 s on 16 vCPUs (Intel Xeon).", "HSE06 single point, 2 runs (9 k-points, cell with vacuum): 5.0 min (16 atoms) and 21 min (24 atoms) on 16 vCPUs (AMD EPYC).", "HSE06 single point (40 atoms, 3 k-points, cell with vacuum): 47 min on 32 vCPUs (AMD EPYC).", "Together these used 39 vCPU-hours and 4 s of an H100.", "These runs were for 3 cuts of its faces together."]}}